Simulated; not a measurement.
{"formula": "Mn2SiF8", "space_group": "C2/m", "property": "magnetocrystalline anisotropy and orbital moments", "method": {"name": "r²SCAN with spin–orbit coupling, in the projected form, by second variation", "program": "dft", "known_error": "On insulators with first-row d³ or high-spin d⁵ ions in our tests, it missed the measured anisotropy by up to 0.35 meV per magnetic atom. On eight of those in the DFT code, second variation missed by up to 0.13 meV, which was half of that crystal's measured value, and gave the wrong sign for one with a tiny anisotropy. r²SCAN has no unique form for spins that can tilt. On 60 random magnets with small cells, in the DFT code but with older PAW data and coarser k-meshes, the spin–orbit part in its multicollinear form, which we trust less, differed from the projected form's by a median of 21%, and had the other sign for 6. In the projected form, second variation came within 10% of self-consistent runs for 56 of the 58 of those that had both."}, "notes": ["These values belong to the calculated collinear order, which may well not be the real one, and another order would have others.", "The anisotropy is for 0 K, and includes the dipolar energy.", "An element's sites are numbered as they come in the structure.", "The remaining notes are on the crystal's structure and ground state.", "In our tests on five chlorides and bromides, the gap in r²SCAN with a U was up to 1.5 eV too narrow. We have tested no fluoride, whose gap may be several eV too narrow.", "r²SCAN+U can choose the wrong magnetic order, or give one to a crystal that really has none."], "caution": "Some of these results are doubtful; see the notes after them.", "structure": {"cell": {"a": 8.738, "b": 6.752, "c": 4.301, "beta": 107.3}, "sites": [["Mn", "4i", 0.3448, 0, 0.6579], ["Si", "2a", 0, 0, 0], ["F", "4i", 0.1212, 0, 0.768], ["F", "4i", 0.4058, 0, 0.2051], ["F", "8j", 0.1187, 0.1771, 0.2405]], "relaxed_in": "r²SCAN+U (U = 1.7 eV on Mn)", "starting_structure": "a calculated one from the Alexandria database"}, "values": {"anisotropy_constant_MJ_per_m3": 0.024, "anisotropy_energy_meV_per_magnetic_atom": 0.009, "easy_axis": "[0.52 0 1]", "hard_axis": "[−0.44 0 1]", "direction_is_clear_of_the_known_error": false}, "ground_state": {"method": "r²SCAN+U", "program": "dft", "energy_above_hull_meV_per_atom": 43, "magnetic_order": "antiferromagnetic"}, "notes_on_the_results": {"notes": ["In the calculated order, spins are parallel out to 3.36 Å, and opposed in all of the Mn–Mn pairs at 3.38 Å and in none at 3.83 Å. The real crystal's pattern can be another.", "Spin–orbit coupling is added to the collinear state by second variation. In r²SCAN the spin moments within atomic spheres are Mn ±4.24, F2 ±0.03 μB. This calculation leaves out the U, so its moments and gap differ from the ground state's. Without spin–orbit coupling, and on a rough k-mesh, the gap is about 4.3 eV.", "The easiest direction comes out as [0.52 0 1]. Spins along b cost 0.0090 meV per magnetic atom more, and along [−0.44 0 1], the hardest, 0.1409. The barrier between the first two is K = 0.0238 MJ/m³. K is less than semilocal functionals usually miss by in an insulator, so which direction is easier isn't settled.", "In meV per magnetic atom, the energy along b less that along [0.52 0 1] is made of +0.0023 from spin–orbit coupling in second variation and +0.0067 from the dipolar fields between the atoms (without a sample's shape). Half the change in each element's spin–orbit energy is Mn +0.0029, Si −0.0001, F +0.0000. That splits what two elements cause together equally between them, and would add up to the first part if second order were exact.", "Orbital moments projected on orthogonalised (Löwdin) atomic orbitals are all under 0.002 μB.", "The dipolar part is summed over the spin density of the run without spin–orbit coupling. It leaves out each atom's field on itself, taking an atom to be all the points that lie nearest to it. With touching spheres as the atoms, it would be +0.0022 meV per magnetic atom, in place of +0.0067.", "In its projected form, r²SCAN sees the spin density only along the direction that is being tested, so a tilt of the spins away from that direction has no exchange field.", "The finest k-mesh has 360 points, with a smearing of 0.05 eV. The directions are compared by their free energies at that smearing. The PAW data and the cutoff, of 627 eV, are the defaults of the DFT code.", "The remaining notes are on the crystal's structure and ground state.", "The crystal's relaxation moved far from the starting structure."]}, "run_times": {"this_property": ["r²SCAN single point (22 atoms, 45 k-points, spin-polarised): 28 s on 4 vCPUs (Intel Xeon).", "NumPy and SciPy, dipolar sum over the spin density: 22 s on 4 vCPUs (Intel Xeon).", "r²SCAN single point with force-theorem magnetic anisotropy, continued from the converged state (22 atoms, 45 k-points, 360-point k-mesh for the non-self-consistent bands, spin-polarised): 5.3 min on 4 vCPUs (Intel Xeon).", "Together these used 25 vCPU-minutes."]}}